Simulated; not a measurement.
{"formula": "La5Rh4", "space_group": "Pnma", "property": "relaxed structure and formation energy", "method": {"name": "r²SCAN", "program": "dft", "known_error": "On alloys and other crystals with few anions or none in our tests, it missed measured formation enthalpies by 0.05 eV per atom and volumes by 1.5% on average. Its competing phases and elements may have used any of our builds. Put on one zero, their energies agreed within 0.13 meV per atom in nine of ten, but about one magnetic run in fifty ended in another state."}, "notes": ["The hull is built from a list of measured and predicted phases of these elements, in the same method. Most of those were relaxed by a learned potential and then loosely by DFT, which in a few left the potential's cell as it was.", "In our tests the cohesive energies of 22 transition metals missed by 0.4 eV per atom on average, and a compound carries its elements' errors in proportion.", "The states at the Fermi level are averaged over about 0.1 eV.", "A label such as La1 counts that element's sites, in the structure's order.", "The formation energy is relative to double hcp La and fcc Rh.", "Our list of phases has no other structure of this formula, so none was compared."], "structure": {"cell": {"a": 7.585, "b": 15.257, "c": 7.737}, "sites": [["La", "4c", 0.1841, 0.25, 0.0277], ["La", "8d", 0.0156, 0.5896, 0.6825], ["La", "8d", 0.1629, 0.623, 0.1658], ["Rh", "4c", 0.0306, 0.25, 0.6117], ["Rh", "4c", 0.2879, 0.25, 0.3587], ["Rh", "8d", 0.1869, 0.0365, 0.9667]], "relaxed_in": "r²SCAN", "before_relaxation": {"source": "a calculated one from the Materials Project", "space_group": "Pnma", "cell": {"a": 7.646, "b": 15.427, "c": 7.724}, "sites": [["La", "4c", 0.1856, 0.25, 0.0244], ["La", "8d", 0.0039, 0.5905, 0.682], ["La", "8d", 0.1606, 0.622, 0.1646], ["Rh", "4c", 0.0302, 0.25, 0.6103], ["Rh", "4c", 0.3011, 0.25, 0.3614], ["Rh", "8d", 0.1875, 0.0412, 0.9708]]}}, "values": {"formation_energy_eV_per_atom": -0.725, "energy_above_hull_meV_per_atom": 27, "cohesive_energy_eV_per_atom": 5.33, "band_gap_eV": 0.0, "states_at_fermi_level_per_eV_per_atom": 0.58, "unenhanced_sommerfeld_coefficient_mJ_per_K2_per_mol_of_atoms": 1.36, "density_g_per_cm3": 8.21, "volume_Å3_per_atom": 24.87, "magnetic_order": "none", "dimensions_of_bonding": 3, "is_polar": false, "nearest_neighbours_Å": {"La–Rh": 2.68, "Rh–Rh": 2.76}, "neighbours": {"La1": "6 Rh at 2.68 to 3.42 Å and 8 La (2 at 3.55, 4 at 3.60 and 2 at 3.65 Å)", "La2": "7 Rh at 2.92 to 3.38 Å and 8 La at 3.55 to 3.94 Å", "La3": "6 Rh at 2.89 to 3.14 Å and 9 La at 3.60 to 4.06 Å", "Rh1": "1 Rh at 2.76 Å and 8 La at 2.84 to 3.42 Å", "Rh2": "8 La (1 at 2.68 and 7 at 3.09 to 3.38 Å) and 1 Rh at 2.76 Å", "Rh3": "8 La at 2.89 to 3.35 Å and 1 Rh at 3.09 Å"}, "lowest_mixture_of_other_formulas": [{"formula": "La4Rh3", "space_group": "I-43d", "share_of_atoms": 0.778, "formation_energy_eV_per_atom": -0.736, "structure_is_from": "the Materials Project"}, {"formula": "LaRh", "space_group": "P6_3/mmc", "share_of_atoms": 0.222, "formation_energy_eV_per_atom": -0.812, "structure_is_from": "Alexandria"}], "energy_above_that_mixture_meV_per_atom": 27}, "measured": ["Measured on La5Rh4 (phase not stated): Sommerfeld coefficient 2.09 mJ/(K²·mol of atoms).", "Measured on La5Rh4 (phase not stated): band gap 0 eV (a metal, no gap)."], "notes_on_the_results": {"notes": ["DFT reaches this structure both by itself and after a learned potential has taken the relaxation's first steps. No distortion of lower symmetry was looked for, except any that an order of spins or orbitals brings, so the crystal may be unstable against one.", "The relaxed crystal is itself among the listed phases, one from the Materials Project, and the Materials Project or the COD lists a sample in its space group.", "No lower state came from starting with parallel or opposed spins."]}, "run_times": {"relaxation_and_ground_state": ["The learned potential PET-MAD, first guess at the structure, which DFT may not use (36 atoms): 18 s on 4 vCPUs (AMD EPYC).", "r²SCAN single point, 17 runs: from 19 s (36 atoms, 48 k-points, light settings) to 1.8 min (72 atoms, 24 k-points, spin-polarised, light settings) on 16 vCPUs (AMD EPYC), summing to 14 min.", "r²SCAN relaxation, 2 runs (36 atoms): 31 s (18 k-points, 5 steps) and 52 s (48 k-points, 7 steps) on 16 vCPUs (AMD EPYC).", "r²SCAN single point with band energies (36 atoms, 48 k-points, bands at 70 k-points): 96 s on 16 vCPUs (AMD EPYC).", "Together these used 4.7 vCPU-hours."]}}